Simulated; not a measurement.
{"formula": "Sr2La2MgTi3O12", "space_group": "P1", "property": "electronic permittivity and Born charges", "method": {"name": "HSE06 perturbation theory, with the ions held, on the structure from r²SCAN", "program": "dft", "known_error": "In our tests of HSE06 on 19 crystals without moments, the electronic permittivity was typically 2% from the measured one, and at worst 35% too low."}, "notes": ["The indices and the reflectance, at normal incidence, hold well below the gap and above the vibrations, and the polarisability is by Clausius and Mossotti's relation. A single permittivity is a mean over directions, and the single index and the reflectance follow from the mean electronic permittivity. The principal indices are listed lowest first, and the birefringence is their spread.", "Tensors have x along a and y in the plane of a and b, and a Born tensor is that of the atom at its site's listed position, with a row for each direction of the field. An element's sites are numbered in the structure's order.", "The structure's stability wasn't tested in HSE06.", "The remaining notes are on the crystal's structure and ground state.", "The gap in r²SCAN is typically 20 to 30% too narrow, by our tests."], "values": {"electronic_permittivity": 4.7, "refractive_index": 2.17, "principal_refractive_indices": [2.151, 2.172, 2.179], "birefringence": 0.028, "reflectance_below_the_gap": 0.136, "electronic_polarisability_Å3_per_formula_unit": 31.8, "electronic_permittivity_tensor": [[4.66, -0.01, -0.05], [-0.01, 4.74, 0.01], [-0.05, 0.01, 4.69]], "born_charges_e": [{"site": "Sr1", "mean": 2.52, "tensor": [[2.26, -0.01, -0.07], [-0.12, 2.83, 0.06], [-0.04, 0.06, 2.47]]}, {"site": "Sr2", "mean": 2.52, "tensor": [[2.71, 0.04, 0.06], [0, 2.35, -0.05], [0.01, -0.11, 2.5]]}, {"site": "La1", "mean": 4.27, "tensor": [[4.58, 0.2, -0.14], [0.14, 4.0, 0], [-0.04, -0.39, 4.23]]}, {"site": "La2", "mean": 4.27, "tensor": [[3.82, -0.21, 0], [-0.26, 4.76, 0.18], [-0.27, 0.23, 4.22]]}, {"site": "Mg", "mean": 2.52, "tensor": [[2.48, -0.04, 0.01], [0.07, 2.51, -0.17], [0.04, 0.09, 2.56]]}, {"site": "Ti1", "mean": 5.86, "tensor": [[6.01, -0.05, -0.26], [0.17, 6.31, 0.05], [-0.1, -0.11, 5.27]]}, {"site": "Ti2", "mean": 6.28, "tensor": [[6.19, 0.1, -0.03], [-0.22, 6.36, -0.28], [0.03, 0.22, 6.29]]}, {"site": "Ti3", "mean": 5.42, "tensor": [[5.12, -0.18, -0.02], [0.13, 5.1, 0.17], [-0.07, 0.23, 6.03]]}, {"site": "O1", "mean": -2.65, "tensor": [[-2.53, -0.46, 0.09], [-0.42, -2.97, -0.39], [0.12, -0.52, -2.45]]}, {"site": "O2", "mean": -2.95, "tensor": [[-3.57, -1.49, -0.25], [-1.42, -3.45, 0.04], [-0.24, 0.1, -1.83]]}, {"site": "O3", "mean": -2.7, "tensor": [[-3.16, 0.49, 0.56], [0.48, -2.48, 0.08], [0.49, 0.05, -2.46]]}, {"site": "O4", "mean": -2.98, "tensor": [[-3.5, 1.47, -0.13], [1.44, -3.59, -0.24], [-0.14, -0.25, -1.84]]}, {"site": "O5", "mean": -2.71, "tensor": [[-1.96, 0.08, -0.01], [0.06, -2.84, 0.46], [-0.03, 0.59, -3.34]]}, {"site": "O6", "mean": -2.68, "tensor": [[-2.54, 0.07, 0.32], [0.04, -2.1, 0.31], [0.35, 0.28, -3.42]]}, {"site": "O7", "mean": -2.91, "tensor": [[-3.42, 1.43, 0.07], [1.46, -3.47, 0.24], [0.05, 0.25, -1.85]]}, {"site": "O8", "mean": -2.64, "tensor": [[-2.82, 0.53, -0.06], [0.5, -2.62, -0.35], [-0.06, -0.46, -2.47]]}, {"site": "O9", "mean": -2.92, "tensor": [[-3.37, -1.4, 0.21], [-1.43, -3.55, -0.07], [0.15, -0.11, -1.83]]}, {"site": "O10", "mean": -2.66, "tensor": [[-2.63, -0.51, -0.36], [-0.54, -2.94, 0.14], [-0.31, 0.08, -2.41]]}, {"site": "O11", "mean": -2.91, "tensor": [[-2.03, -0.02, -0.06], [-0.03, -1.79, -0.13], [-0.03, -0.09, -4.9]]}, {"site": "O12", "mean": -2.94, "tensor": [[-1.65, -0.04, 0.07], [-0.05, -2.41, -0.05], [0.06, -0.14, -4.75]]}]}, "structure": {"cell": {"a": 5.549, "b": 5.56, "c": 7.825, "alpha": 89.96, "beta": 89.98, "gamma": 90}, "sites": [["Sr", "1a", 0, 0, 0], ["Sr", "1a", 0.4732, 0.4988, 0.4889], ["La", "1a", 0.5013, 0.4953, 0.007], ["La", "1a", 0.9615, 0.988, 0.4812], ["Mg", "1a", 0.4858, 0.9971, 0.2435], ["Ti", "1a", 0.4775, 0.9972, 0.7426], ["Ti", "1a", 0.9812, 0.4954, 0.7452], ["Ti", "1a", 0.9892, 0.4964, 0.2441], ["O", "1a", 0.2049, 0.7661, 0.2789], ["O", "1a", 0.217, 0.7706, 0.7076], ["O", "1a", 0.2588, 0.2819, 0.2138], ["O", "1a", 0.2625, 0.2714, 0.7755], ["O", "1a", 0.4832, 0.9278, 0.9831], ["O", "1a", 0.5094, 0.0486, 0.5049], ["O", "1a", 0.7313, 0.7333, 0.7146], ["O", "1a", 0.7273, 0.7217, 0.2697], ["O", "1a", 0.7557, 0.2409, 0.7787], ["O", "1a", 0.7638, 0.2391, 0.2147], ["O", "1a", 0.9906, 0.5508, 0.9903], ["O", "1a", 0.9925, 0.4306, 0.4983]], "relaxed_in": "r²SCAN", "starting_structure": "a calculated one from the Materials Project"}, "ground_state": {"method": "r²SCAN", "program": "dft", "energy_above_hull_meV_per_atom": 16, "magnetic_order": "none"}, "run_times": {"this_property": ["HSE06 single point (20 atoms, 24 k-points): 32 s on 16 vCPUs (Intel Xeon).", "HSE06 DFPT permittivity and Born charges with their ground state (20 atoms, 24 k-points, further k-points of its own for the field's response): 3.5 min on 16 vCPUs (Intel Xeon).", "Together these used 65 vCPU-minutes."]}}